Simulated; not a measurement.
{"formula": "KMgCl3", "space_group": "Pm-3m", "property": "orbital make-up of the electronic states", "method": {"name": "r²SCAN, with Löwdin's projections of the states", "program": "our DFT code", "known_error": "In our tests on 61 crystals, our DFT code and VASP agreed within 0.05 eV on a centre and 1 point on a share nine times in ten, but another choice of orbitals often changes a share by 10 to 60% of itself, and typically moves a centre by 0.1 eV, or by 0.3 for an early metal's d and 0.7 for a metal's p."}, "notes": ["Our DFT code projects the states on free atoms' orbitals, made orthogonal by Löwdin's method, and our own script averages over energy, so counts and shares are approximate.", "A shell's centre is the mean energy of the middle 80% of its filled states, over all its element's atoms, and its marks are the means around their 10% and 90% points. Its count includes its share of the bonds, so a formally empty shell has one too.", "Energies are from the valence-band top, and states are counted down to −17 eV. A shell may have gaps between its marks, so its centre is a mean and needn't be a level. Weight in a distant band can pull a mark far out, and the centre too.", "The shares of the highest filled and the lowest empty state are means over any states that are degenerate with them. Those within 0.3 eV can differ, since a flatter band nearby can outweigh that state.", "The remaining notes are on the crystal's structure and ground state.", "The gap of a halide in r²SCAN is typically 25 to 35% too narrow, by our tests."], "caution": "Some of these results are doubtful; see the notes after them.", "values": {"filled_shells": {"K 3p": {"electrons_per_atom": 6.0, "centre_eV": -11.67, "lower_mark_eV": -11.7, "upper_mark_eV": -11.6}, "Cl 3p": {"electrons_per_atom": 5.8, "centre_eV": -1.46, "lower_mark_eV": -3.1, "upper_mark_eV": -0.4}}, "shares_within_0.3_eV_of_the_valence_band_top_percent": {"Cl 3p": 100}, "shares_within_0.3_eV_of_the_conduction_band_bottom_percent": {"Cl 3p": 2, "the rest": 98}, "shares_of_the_highest_filled_state_percent": {"Cl 3p": 100}, "shares_of_the_lowest_empty_state_percent": {"the rest": 100}}, "structure": {"cell": {"a": 4.967}, "sites": [["K", "1a", 0, 0, 0], ["Mg", "1b", 0.5, 0.5, 0.5], ["Cl", "3c", 0, 0.5, 0.5]], "relaxed_in": "r²SCAN", "starting_structure": "a calculated one from the Materials Cloud three-dimensional crystals database, as copied in the data set Massive Atomic Diversity"}, "ground_state": {"method": "r²SCAN", "program": "our DFT code", "energy_above_hull_meV_per_atom": 21, "magnetic_order": "none"}, "notes_on_the_results": {"notes": ["The highest energy at which K 3p holds most of the states is −11.59 eV, and the next band begins 6.95 eV above that.", "The rest of the states lies in shells that aren't named, such as most elements' outer s, or in no orbital, as between the atoms. At the conduction-band bottom it is so large that the named shells are a poor description. Most metals' empty p shells aren't projected on, so their neighbours' counts and shares take in part of that weight.", "The remaining notes are on the crystal's structure and ground state.", "The crystal lies 21 meV per atom above another structure of this formula, one from Alexandria in space group Pnma."]}, "run_times": {"this_property": ["Our DFT code, r²SCAN single point with density of states (5 atoms, 5×5×5 k-mesh, 11×11×11 k-mesh for the density of states): 6 s on 4 vCPUs (AMD EPYC)."]}}